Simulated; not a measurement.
{"formula": "LaMgInSn", "space_group": "Pmmm", "property": "orbital make-up of the electronic states", "method": {"name": "r²SCAN, with Löwdin's projections of the states", "program": "our DFT code", "known_error": "In our tests on 61 crystals, our DFT code and VASP agreed within 0.05 eV on a centre and 1 point on a share nine times in ten, but another choice of orbitals often changes a share by 10 to 60% of itself, and typically moves a centre by 0.1 eV, or by 0.3 for an early metal's d and 0.7 for a metal's p."}, "notes": ["Our DFT code projects the states on free atoms' orbitals, made orthogonal by Löwdin's method, and our own script averages over energy, so counts and shares are approximate.", "A shell's centre is the mean energy of the middle 80% of its filled states, over all its element's atoms, and its marks are the means around their 10% and 90% points. Its count includes its share of the bonds, so a formally empty shell has one too.", "Energies are from the Fermi level, and states are counted down to −12 eV, or −17 for La 5d, In 5s, In 5p, Sn 5s and Sn 5p. A shell may have gaps between its marks, so its centre is a mean and needn't be a level. Weight in a distant band can pull a mark far out, and the centre too.", "Densities of states are of both spins, and are converged to about 5%, except beside narrow peaks and in dips. Those at the Fermi level are averaged over about 0.1 eV, so beside a steep edge they take in its tail.", "The rest of the states lies in shells that aren't named, such as most elements' outer s, or in no orbital, as between the atoms. Most metals' empty p shells aren't projected on, so their neighbours' counts and shares take in part of that weight.", "The d shell of La is wide enough to take in part of the neighbours' states, so its weight in the filled states and at the Fermi level can be too high.", "The f shell of La is empty in the free atom, so its count is mixed in from other states, and its weight in the filled states and at the Fermi level depends much on the projection.", "These states are calculated without spin–orbit coupling, which would split In 5p and Sn 5p."], "values": {"filled_shells": {"La 5d": {"electrons_per_atom": 2.7, "centre_eV": -2.03, "lower_mark_eV": -5.9, "upper_mark_eV": -0.4}, "La 4f": {"electrons_per_atom": 0.1, "centre_eV": -1.09, "lower_mark_eV": -3.8, "upper_mark_eV": -0.1}, "In 5s": {"electrons_per_atom": 1.3, "centre_eV": -5.21, "lower_mark_eV": -7.3, "upper_mark_eV": -2.2}, "In 5p": {"electrons_per_atom": 2.1, "centre_eV": -2.15, "lower_mark_eV": -6.2, "upper_mark_eV": -0.5}, "Sn 5s": {"electrons_per_atom": 1.4, "centre_eV": -7.17, "lower_mark_eV": -8.3, "upper_mark_eV": -3.8}, "Sn 5p": {"electrons_per_atom": 2.8, "centre_eV": -2.22, "lower_mark_eV": -5.0, "upper_mark_eV": -0.8}}, "states_at_the_fermi_level_per_eV_per_atom": 0.44, "mean_states_per_eV_per_atom_in_ranges_from_the_fermi_level": {"−1.5 to 0 eV": 0.54, "−0.3 to 0 eV": 0.5, "0 to 0.3 eV": 0.42, "0 to 1.5 eV": 0.55}, "shares_at_the_fermi_level_percent": {"La 5d": 34, "In 5p": 20, "Sn 5p": 19, "La 4f": 7, "In 5s": 5, "Sn 5s": 3, "the rest": 12}, "states_at_the_fermi_level_per_eV_per_atom_of_its_element": {"La 5d": 0.6, "La 4f": 0.12, "In 5s": 0.082, "In 5p": 0.35, "Sn 5s": 0.059, "Sn 5p": 0.33}}, "structure": {"cell": {"a": 4.609, "b": 4.758, "c": 4.899}, "sites": [["La", "1a", 0, 0, 0], ["Mg", "1g", 0, 0.5, 0.5], ["In", "1d", 0.5, 0, 0.5], ["Sn", "1f", 0.5, 0.5, 0]], "relaxed_in": "r²SCAN", "starting_structure": "a calculated one from the Alexandria database"}, "ground_state": {"method": "r²SCAN", "program": "our DFT code", "energy_above_hull_meV_per_atom": 81, "magnetic_order": "none"}, "notes_on_the_results": {"notes": ["Within 1.5 eV of the Fermi level the density of states, per eV and atom and averaged over about 0.1 eV, is highest (0.94) at the lower end of that range. Within 1.5 eV of the Fermi level it is lowest (0.37) at −0.65 eV."]}, "run_times": {"this_property": ["Our DFT code, r²SCAN single point with density of states (4 atoms, 448 k-points, 14×14×14 k-mesh for the density of states): 45 s on 4 vCPUs (AMD EPYC)."]}}